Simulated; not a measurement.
{"formula": "MoS2", "space_group": "P6_3/mmc", "property": "point defect", "of": {"defect": "P on S's site"}, "method": {"name": "r²SCAN+rVV10 supercell at one k-point, searched from several starting structures in PBEsol, corrected for its size, and set against HSE06's band edges", "program": "VASP 6.6.1, with our DFT code for the band edges and the permittivity, and pydefect 0.10.1 for the correction", "known_error": "Twenty-four acceptors' levels were 0.26 eV from measured ones on average, and mostly too deep; formation energies were 0.5 eV off for Schottky and Frenkel pairs, nearly all in halides, and a like calculation of neutral oxygen vacancies was 0.8 eV off."}, "notes": ["Charges from +1 to −1 were calculated, in a supercell of 54 atoms whose images lie 9.5 Å apart. There, at one mean-value k-point, away from Γ, VASP relaxed eight defect structures with PBEsol, and then, with r²SCAN+rVV10, the best at each charge that the defect held. A relaxation stops, often at its first step in the second functional, once it is predicted to gain under 4 meV more in the first or 8 meV in the second, and that gain is counted. One that runs out of steps may have up to 50 meV left. The size correction (after Kumagai and Oba) uses a static permittivity of 4.2 to 13.5 by axis.", "Only the nearest neighbours are listed, so longer bonds may be left out.", "The remaining notes are on the crystal's structure and ground state.", "A crystal with this formula and space group has been made, but this one began from another, predicted structure, and needn't have the same arrangement of atoms.", "The gap in r²SCAN+rVV10 is typically 20 to 30% too narrow, by our tests."], "caution": "Some of these results are doubtful; see the notes after them.", "structure": {"cell": {"a": 3.171, "c": 13.567}, "sites": [["Mo", "2c", "1/3", "2/3", 0.25], ["S", "4e", 0, 0, 0.1353]], "relaxed_in": "r²SCAN+rVV10", "starting_structure": "a calculated one from the Alexandria database"}, "values": {"host_band_gap_eV": 1.75, "stable_charges": [0, -1], "transition_levels": [{"charges": "0/-1", "above_valence_band_eV": 0.22, "below_conduction_band_eV": 1.52}], "formation_energy_with_fermi_level_at_valence_band_top_eV": {"0": 1.59, "-1": 1.81}, "formation_energy_with_fermi_level_in_mid_gap_eV": 0.94, "growth_for_these_energies": {"favours_the_defect": "most", "chemical_potentials_from_elements_at_0_K_eV": {"P": -0.29, "S": -0.87}, "in_equilibrium_with": ["solid MoP₂ from the Materials Project"]}, "unpaired_electrons": {"0": 1, "-1": 0}}, "ground_state": {"method": "r²SCAN+rVV10", "program": "our DFT code", "energy_above_hull_meV_per_atom": 24, "magnetic_order": "none"}, "notes_on_the_results": {"notes": ["The perfect crystal gains by a distortion that a defect or a carrier set off in another calculation, so it is probably unstable at 0 K, and these numbers are for the undistorted form.", "Aligned by the mean electrostatic potential, HSE06's valence-band top lies 0.28 eV below r²SCAN+rVV10's, and its conduction-band bottom 0.12 eV above r²SCAN+rVV10's, whose gap is 1.34 eV with the supercell's settings. Unless it is said below, a deep level stays put while those edges move, so its depth changes by that edge's shift.", "At a charge of 0 the hole has a wide orbital made of the band's own states, so that hole's energy is counted from the valence-band top, and moves with it from r²SCAN to HSE06.", "At a charge of −1, it has 3 Mo at 2.45 Å, where S had 3 Mo at 2.40 Å. At a charge of 0, with one unpaired electron and 66% of the atoms' spin on six Mo and one P, it has 3 Mo at 2.41 Å, where S had 3 Mo at 2.40 Å.", "The following capture's numbers are only for information, and aren't settled, since a carrier has a wide orbital, which so small a cell confines. At a charge of 0 the defect can capture an electron from the conduction-band bottom, which frees 1.52 eV. The atoms then move, by 0.6 amu^½ Å in mass-weighted distance, and give 0.03 eV to phonons, so the emission peaks at 1.50 eV. They relax too little within the cell for the phonons' energy to be told from noise, but by a classical estimate the band is 0.09 eV wide at half its height at 300 K. As it came, that energy is 47 meV, for a Huang–Rhys factor of 0.6, which is only for information. The two states' parabolas cross 21.4 eV up, which is the classical barrier to capture without light. Any error in HSE06's gap passes into these energies.", "These further numbers aren't settled. At a charge of 0 the search for a trapped hole found one that is bound by 0.41 eV, but only 12% of it lies on its leading atom. The distortion that traps the hole costs 0.05 eV, so that its light would peak at 1.29 eV.", "With the Fermi level at the valence-band top, the formation energy is 1.65 eV at a charge of +1. By these runs that charge is never stable, and in a larger cell the defect may not keep it.", "The remaining notes are on the crystal's structure and ground state.", "The crystal lies 24 meV per atom above another structure of this formula, a measured one (COD 1531960) in space group P6_3/mmc too but with its atoms arranged differently."]}, "run_times": {"this_property": ["Our DFT code, r²SCAN single point, 2 runs (6 atoms): 5 s (98 k-points) and 6 s (432 k-points) on 4 vCPUs (AMD EPYC).", "Our DFT code, r²SCAN single point with band energies, 4 runs (6 atoms): from 4 s (98 k-points, bands at 16 k-points) to 6 s (98 k-points, bands at 67 k-points) on 4 vCPUs (AMD EPYC), summing to 20 s.", "Our DFT code, HSE06 single point with band energies (6 atoms, 162 k-points, bands at 1 k-point): 23 s on 16 vCPUs (AMD EPYC).", "Our DFT code, r²SCAN DFPT Γ-point phonons, permittivity and Born charges with their ground state (6 atoms, 162 k-points, further k-points of its own for the field's response): 35 s on 4 vCPUs (AMD EPYC).", "pydefect, finite-size charge corrections, 14 runs: 2 to 5 s each on 4 vCPUs (AMD EPYC), summing to 41 s.", "Its runs, timed or not, include those on the perfect crystal, and any on an element, but not those behind its hull of competing phases."]}}